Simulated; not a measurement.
{"formula": "MgPt2Zn", "space_group": "Cmmm", "property": "electric field gradients and quadrupole couplings", "method": {"name": "r²SCAN", "program": "dft", "known_error": "These runs use's own PAW data, which differ from the ground state's."}, "notes": ["The gradients are for atoms at rest. Vzz is the tensor's principal value of largest size. A coupling is the size of eQVzz/h, for the isotope's tabulated quadrupole moment Q (Stone, IAEA, INDC(NDS)-0833, 2021).", "Spin–orbit coupling is left out, which can move the gradients at and beside Pt. In our tests it moved some heavy elements' by next to nothing, and Bi's in Bi₂Se₃ by over half.", "We haven't compared a gradient at Pt with measurement, so the known error doesn't cover it."], "caution": "Some of these results are doubtful; see the notes after them.", "structure": {"cell": {"a": 5.805, "b": 6.946, "c": 2.919}, "sites": [["Mg", "2a", 0, 0, 0], ["Pt", "4f", 0.25, 0.25, 0.5], ["Zn", "2b", 0.5, 0, 0]], "relaxed_in": "r²SCAN", "starting_structure": "a calculated one from the Alexandria database"}, "values": {"sites": {"Mg": {"Vzz_1e21_V_per_m2": -0.56, "asymmetry": 0.49, "isotope": "25Mg", "quadrupole_coupling_size_MHz": 2.7, "highest_NQR_line_MHz": 0.776}, "Pt": {"Vzz_1e21_V_per_m2": 21.0, "asymmetry": 0.09, "Vzz_axis": "at 45° to its shortest bond (to Mg)"}, "Zn": {"Vzz_1e21_V_per_m2": -2.4, "asymmetry": 0.43, "isotope": "67Zn", "quadrupole_coupling_size_MHz": 7.09, "highest_NQR_line_MHz": 2.06}}}, "ground_state": {"method": "r²SCAN", "program": "dft", "energy_above_hull_meV_per_atom": 10, "magnetic_order": "none"}, "notes_on_the_results": {"notes": ["Among the atoms of Pt, Vzz lies along 2 different directions.", "By Löwdin's projections in the DFT code, Pt's d orbitals hold 9.36 electrons, and dxy + dx²−y² − (dxz + dyz)/2 − dz² is −0.07, with z along the axis of Vzz. These counts move charge from anions to cations, so they compare only between sites with like neighbours, and to about 0.03 electron. A positive imbalance makes Vzz more positive, but uneven p orbitals, which aren't counted, often outweigh it.", "The gradient at Pt is what is left of large parts that cancel.", "At Mg and Zn, a coarser mesh of k-points may change the gradient by up to a quarter, or by 0.04 × 10²¹ V/m² where it is small.", "The remaining notes are on the crystal's structure and ground state.", "The crystal lies 10 meV per atom above another structure of this formula, one from OQMD in space group I4/mmm."]}, "run_times": {"this_property": ["r²SCAN single point with electric field gradients (4 atoms, 16,758 k-points): 1.9 min on 4 vCPUs (Intel Xeon).", "r²SCAN single point with electric field gradients on a coarser k-mesh as a check (4 atoms, 6,804 k-points): 43 s on 4 vCPUs (Intel Xeon).", "r²SCAN single point (4 atoms, 3,672 k-points): 57 s on 4 vCPUs (Intel Xeon).", "Together these used 14 vCPU-minutes."]}}